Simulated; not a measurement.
{"step": "Ni(iPr-amd)2* → Ni(iPr-amd)* + iPr-amd*", "covered_by": "iPr-amd*, 1 in the cell, or 0.6 a nm²", "abbreviations": {"iPr-amd": "N,N'-diisopropylacetamidinate, C8H17N2"}, "face": "NiAl(110)", "about": "Part of a network of reactions for the thermal atomic layer deposition of NiAl on itself. The slab was cut from the crystal at rev-vdW-DF2's lattice (a = 2.881 Å), and is 6.2 Å thick, with its lowest 50% of atoms held and Al and Ni outermost. In rev-vdW-DF2 it had the lowest surface energy of 8 endings of 5 low-index faces that aren't polar, each in its smallest cell, at chemical potentials midway between those of the film's equilibria with its two neighbouring solids. In rev-vdW-DF2's tests of this slab with Cl, CO and an adatom, a finer k-mesh than the energies' moved an energy of adsorption by up to 0.02 eV (1.2%), a wider cell (where the site was the same) by 0.01 eV (1.1%), and more held layers by 0.04 eV (2.9%), where the percentages are of those energies' mean size.", "method": "Plane-wave PAW DFT in our DFT code. rev-vdW-DF2 made the structures and vibrations, from starts that learned potentials proposed, and r²SCAN+rVV10, optB88-vdW and RPBE are single points on those structures. optB88-vdW is close kin to rev-vdW-DF2, so their agreement shows little. RPBE has no dispersion, so it binds large fragments too weakly, to the slab and to each other. A star marks what is adsorbed. Energies are electronic, with no zero-point energy unless they say so. PET-MAD ran with D3 dispersion. The slab is Al56Ni56, with its lowest 56 atoms held, in a cell of 1.64 nm² by 27.5 Å, with a dipole correction. Its k-mesh is 2×2 shifted for structures and 3×3 for energies, which are extrapolated from a Gaussian smearing of 0.2 eV. Each energy had a search for lower electronic states. rev-vdW-DF2's also tested for a magnet, and the other methods have spin only where it found one. In a bond or a structure the slab's atoms are marked (s) and the layer's (l), and z is from the slab's highest atom under the layer alone. Atoms count as bonded within 1.22 times the sum of their covalent radii plus 0.1 Å, and hollows of different stacking aren't told apart. Wavenumbers are with the slab held still, so by the reduced mass the stretch of a bond to one of its atoms is too low, by up to about half where that atom is much the lighter. The layer is held still too, so the stretch of a heavy atom's bond to one of its light atoms can be several times too low. The layer's copies are spectators, and whatever the equation names is added to them. Every structure has that same count, which stay whole on the slab but are arranged anew, and its energy is taken against the layer alone, as its own search arranged it, which needn't be the lowest way. What is added can squeeze the spectators into the rest of a small cell, which can cost more than on a wide face at this coverage. Only a metal atom that is added, bare or in a complex, may bond to spectators, and not if one of its ligands is their like. Any other bond to one counts as another species, and so as another step. Whether such a layer would form, or last at a process's temperature, isn't tested here. Each reactant and product is at its lowest found, in a cell of its own with the whole layer. But Ni(iPr-amd)2* was sought by landing the free molecule, so a lower form may lie behind a barrier. A path may pass through such a form, and the values still count from the given one.", "the_layer_alone_in_rev-vdW-DF2": {"copies_by_their_bonds": {"N to 1 Al (×2)": 1}}, "search": "The learned potential PET-MAD began 32 scans, tried tops in 64 further arrangements of the spectators, and refined the lowest. A further search put DFT's top on the clean face among the spectators. Another search began from a low pose of Ni(iPr-amd)2* that DFT had relaxed. DFT tried only the lowest few paths, and a lower one may exist. Moves between sites, of the spectators too, are taken to be faster than the step.", "known_errors": ["Against 15 barriers of small molecules on Ru, Rh, Ir and NiAl, derived from measurements (three are those of functionals that match molecular beams, one of them RPBE), the mean absolute error was 0.41 eV (46% of the mean size) in rev-vdW-DF2, 0.50 (55%) in r²SCAN+rVV10, 0.35 (39%) in optB88-vdW and 0.16 (18%) in RPBE. On average rev-vdW-DF2 put the 7 from the gas 0.56 eV (77%) too low, the 5 splittings on the surface 0.29 eV (31%) too low and the 3 recombinations 0.28 eV (22%) too high. In rev-vdW-DF2, 29 differences between them of over 0.2 eV (0.87 on average) were 58% off, and 86% had the right sign. So rev-vdW-DF2 missed our pass mark (0.2 eV and 25%, with differences under 50% off and 85% right in sign). RPBE met it. Trends between faces are barely tested. No measured case had a halogen, a precursor or a large ligand, or was on Mo or a silicide.", "In all 26 whole reactions that were checked against tabulated enthalpies (of metal halides, carbonyls and RuO₄), all four methods put the way from the gaseous precursor to the film too far uphill, by a mean 1.6 to 1.9 eV a molecule (47% to 57% of the mean size). Their spread doesn't show this error, and how it's shared among the steps is unknown.", "That check is of clean faces. Among spectators only two values were checked, water's binding among O on Ru and CO's barrier to burning among O on Rh (with 0.44 of a layer, against the measured 0.5), and the mean absolute error was 0.18 eV (20% of the mean size) in rev-vdW-DF2, 0.33 (37%) in r²SCAN+rVV10, 0.18 (21%) in optB88-vdW and 0.27 (30%) in RPBE. These are too few for a pass.", "A lower arrangement may exist. A fragment that is no step's reactant has seldom had such a start.", "Of 161 random states and tops on covered faces, a search twice as long from another seed found one lower by over 0.1 eV for 29 (18%), by 1.12 eV at most, and only a higher one for 25. It found one for 1 of the 2 that had none.", "In 14 random cases with no spin in the narrower cells, VASP's r²SCAN+rVV10 gave the saddles' heights over their two ends within 0.008 eV of this program's on average (1.0% of their mean size), and 0.04 eV at worst."], "outcome": "On the lowest proposed path DFT found no saddle, and its start relaxed straight to the products. The top is no stationary point: DFT relaxed it with its reacting coordinates held where PET-MAD's path was highest, and with springs on any other bond within the adsorbate that was about to part.", "top_above_the_reactants_eV": {"covered": {"rev-vdW-DF2": 0.84, "r²SCAN+rVV10": 0.79, "optB88-vdW": 0.91, "RPBE": 1.07, "range": "0.28 eV, 31% of their mean size (0.12 eV without RPBE)"}, "clean": {"rev-vdW-DF2": 0.21, "r²SCAN+rVV10": 0.03, "optB88-vdW": 0.19, "RPBE": 0.27}}, "top_above_the_free_molecule_eV": {"covered": {"rev-vdW-DF2": -0.8, "r²SCAN+rVV10": -1.2, "optB88-vdW": -1.19, "RPBE": 3.09, "range": "4.29 eV, 273% of their mean size (0.40 eV without RPBE)", "signs": "differ, but only by RPBE's"}, "clean": {"rev-vdW-DF2": -1.86, "r²SCAN+rVV10": -2.19, "optB88-vdW": -2.18, "RPBE": 1.26}}, "rates": {"about": "By transition-state theory, at kT/h over the highest in free energy of the top and the two sides, with no tunnelling, diffusion or count of equivalent paths. Where two fragments meet, a constant is per site, and is to be multiplied by both coverages. The adsorbate's atoms vibrate harmonically on a rigid slab, with imaginary modes and those under 50 cm⁻¹ raised to that, which understates the entropy of what is loosely bound. They leave out the layer's own vibrations and the entropy of its arrangements. The products apart have no energy here, so no rise to them is counted.", "°C": [200, 300, 400], "forward": {"rev-vdW-DF2_zero_point_change_to_the_top_eV": 0.03, "rev-vdW-DF2_prefactor_over_the_top_at_300_°C_per_s": "9.7e+11", "log10_rate_constant_per_s": {"rev-vdW-DF2": [2.7, 4.3, 5.5], "r²SCAN+rVV10": [3.3, 4.8, 5.9], "optB88-vdW": [2.1, 3.8, 5.0], "RPBE": [0.3, 2.3, 3.8], "range": [3.0, 2.5, 2.1], "range_without_RPBE": [1.2, 1.0, 0.9]}}, "from_the_gas": {"about": "Of an ideal gas that is trapped at every collision, and then either leaves or takes this step, on 15 sites a nm². It assumes a free way to where the path begins, which may be a ready hole in the layer, so the real chance may be orders of magnitude lower.", "collisions_per_site_and_s_at_10_Pa": [4400.0, 4000.0, 3700.0], "log10_chance_per_collision_if_the_way_in_is_free": {"rev-vdW-DF2": [-2.2, -3.5, -4.5], "r²SCAN+rVV10": [0.0, -0.3, -1.5], "optB88-vdW": [0.0, -0.4, -1.6], "RPBE": [-43.6, -37.8, -33.6], "range": [43.6, 37.5, 32.1], "range_without_RPBE": [2.2, 3.2, 3.0]}}}, "in_rev-vdW-DF2": {"apart": {"Ni(iPr-amd)2*": "Ni to 2 Al and 1 Ni; N to 1 Al (×2)"}, "along_the_path": {"top": {"eV_against_the_top_on_the_structures_mesh": 0.0, "parting_Ni1–N7_Å": 2.14, "bonded": "Ni to 2 Al and 2 Ni; N to 1 Al (×2)"}, "after": {"eV_against_the_top_on_the_structures_mesh": -0.74, "parting_Ni1–N7_Å": 3.78, "bonded": "Ni to 2 Al and 2 Ni; N to 1 Al and 1 Ni; N to 1 Al"}}, "at_the_top": {"bonds_to_the_slab_Å": {"Ni1–Ni(s)": [2.64, 2.71], "Ni1–Al(s)": [2.74, 2.75], "N7–Al(s)": [1.99], "N18–Al(s)": [2.02]}, "own_bonds_Å": {"C2–C6": 1.51, "Ni1–N7": 2.14, "C6–N7": 1.38, "N7–C8": 1.51, "C8–C10": 1.53, "C8–C14": 1.51, "C6–N18": 1.32, "N18–C19": 1.49, "C19–C21": 1.54, "C19–C25": 1.52, "C29–C33": 1.52, "Ni1–N34": 2.02, "C33–N34": 1.35, "N34–C35": 1.48, "C35–C37": 1.54, "C35–C41": 1.53, "C33–N45": 1.32, "N45–C46": 1.47, "C46–C48": 1.54, "C46–C52": 1.53}, "bader_charge_e": -1.17, "bader_charges_e": {"Ni1": 0.41, "C2": 0.03, "C6": 0.95, "N7": -1.29, "C8": 0.27, "C10": 0.01, "C14": 0.02, "N18": -1.32, "C19": 0.31, "C21": 0.02, "C25": 0.01, "C29": -0.0, "C33": 1.0, "N34": -1.09, "C35": 0.36, "C37": 0.01, "C41": -0.03, "N45": -1.11, "C46": 0.37, "C48": 0.02, "C52": 0.03}, "work_function_eV": {"the_layer_alone": 3.99, "with_it": 3.45}, "moment_of_the_cell_μB": 0.96, "wavenumbers_cm-1": "30 56 60 67 78 84 88 98 101 113 121 125 131 140 145 151 156 171 180 184 191 197 207 209 215 218 232 238 255 268 271 276 281 301 313 322 333 342 367 391 400 412 415 431 434 454 468 483 490 528 549 560 576 617 703 756 782 792 803 868 879 900 904 917 918 925 927 935 937 944 948 979 986 998 999 1010 1016 1097 1098 1103 1107 1108 1129 1130 1136 1157 1160 1163 1168 1250 1265 1290 1296 1301 1319 1325 1335 1336 1341 1342 1345 1346 1349 1352 1363 1364 1368 1370 1384 1410 1415 1419 1419 1421 1425 1429 1430 1433 1435 1436 1439 1443 1445 1451 1454 1460 1467 1471 1473 1493 1509 2500 2834 2836 2858 2879 2903 2928 2929 2934 2939 2944 2951 2954 2958 2966 2974 2988 2999 3001 3004 3005 3013 3014 3016 3019 3022 3035 3047 3052 3056 3059 3069 3091 3123", "to_the_nearest_spectators_Å": ["H40–H(l) 2.07"], "structure_Å": "Ni1 0.00 0.00 1.89; C2 -2.13 0.99 4.23; H3 -3.12 1.20 4.67; H4 -1.44 1.79 4.51; H5 -1.73 0.08 4.68; C6 -2.21 0.84 2.73; N7 -1.38 1.64 1.96; C8 -1.23 3.08 2.40; H9 -1.12 3.62 1.41; C10 -2.48 3.71 2.99; H11 -3.38 3.39 2.43; H12 -2.40 4.80 2.88; H13 -2.63 3.49 4.06; C14 0.04 3.43 3.12; H15 0.03 3.11 4.17; H16 0.20 4.52 3.09; H17 0.90 2.94 2.63; N18 -3.07 0.02 2.15; C19 -3.96 -0.90 2.90; H20 -4.15 -1.71 2.17; C21 -3.47 -1.59 4.18; H22 -2.40 -1.81 4.18; H23 -4.02 -2.54 4.27; H24 -3.70 -1.00 5.08; C25 -5.28 -0.21 3.17; H26 -5.99 -0.93 3.60; H27 -5.72 0.20 2.25; H28 -5.14 0.62 3.89; C29 0.91 -1.57 5.60; H30 -0.05 -1.63 6.14; H31 1.28 -2.59 5.49; H32 1.61 -1.03 6.24; C33 0.70 -0.87 4.27; N34 0.08 -1.50 3.24; C35 -0.27 -2.92 3.46; H36 -0.61 -3.02 4.51; C37 0.91 -3.89 3.27; H38 0.56 -4.93 3.41; H39 1.29 -3.81 2.24; H40 1.74 -3.71 3.96; C41 -1.43 -3.40 2.58; H42 -2.16 -4.00 3.15; H43 -1.96 -2.56 2.11; H44 -1.05 -4.08 1.80; N45 1.04 0.39 4.04; C46 1.86 1.07 5.04; H47 2.59 0.35 5.45; C48 1.06 1.61 6.24; H49 0.39 2.42 5.94; H50 0.45 0.83 6.72; H51 1.75 2.02 7.00; C52 2.71 2.19 4.43; H53 3.12 1.87 3.46; H54 2.15 3.12 4.28; H55 3.54 2.42 5.11; Al(s) -1.10 1.66 0.00; Al(s) 1.26 -1.55 0.02; Ni(s) 1.24 0.92 -0.34; Ni(s) -1.03 -0.79 -0.40; Al(s) -3.38 0.03 0.15; H(l) 3.29 -2.43 3.47"}}, "notes": ["In RPBE the reactant lies above the free molecule at this structure, so barriers and rates from that state mean little there."], "doubts": ["The barrier to getting through the layer from the gas has no estimate here, and may be what limits this step."], "notes_on_the_results": {"doubts": ["Another path has a saddle in rev-vdW-DF2, at +0.34 eV from this top."]}, "run_times": ["a search for a fragment's layers with the learned potential PET-MAD (274 atoms): 4,321 s on 16 vCPUs (AMD EPYC).", "anneals by molecular dynamics, and relaxations with a learned potential, and not DFT (139 atoms): 133 s on one shared H100.", "relaxations with a learned potential, and not DFT (139 atoms): 2 s on one shared H100.", "rev-vdW-DF2 relaxation of a slab in our DFT code, 5 runs (139 atoms): 253 to 486 s each on 16 vCPUs (AMD EPYC).", "rev-vdW-DF2 single point on a slab in our DFT code, with a search for lower electronic states, 2 runs (139 atoms): 62 to 531 s each on 16 vCPUs (AMD EPYC).", "a search for a fragment's poses with the learned potential PET-MAD (167 atoms): 935 s on 16 vCPUs (AMD EPYC).", "a search for a step's saddles with the learned potential PET-MAD, 4 runs (167 to 194 atoms): 444 to 8,929 s each on 16 vCPUs (AMD EPYC, Intel Xeon).", "a search for a fragment's poses among spectators with the learned potential PET-MAD (194 atoms): 1,810 s on 16 vCPUs (Intel Xeon).", "rev-vdW-DF2 search for a saddle and its ends in our DFT code, with the learned potential PET-MAD choosing the steps, 2 runs (194 atoms): 5,334 to 5,878 s each on 16 vCPUs (AMD EPYC, Intel Xeon).", "r²SCAN+rVV10 single point on a slab in our DFT code, with a search for lower electronic states (139 atoms): 253 s on 16 vCPUs (AMD EPYC).", "optB88-vdW single point on a slab in our DFT code, with a search for lower electronic states (139 atoms): 153 s on 16 vCPUs (AMD EPYC).", "RPBE single point on a slab in our DFT code, with a search for lower electronic states (139 atoms): 61 s on 16 vCPUs (AMD EPYC).", "rev-vdW-DF2 single point on a slab in our DFT code, with a search for lower electronic states (194 atoms): 459 s on 32 vCPUs (Intel Xeon).", "r²SCAN+rVV10 single point on a slab in our DFT code, with a search for lower electronic states (194 atoms): 352 s on 32 vCPUs (AMD EPYC).", "optB88-vdW single point on a slab in our DFT code, with a search for lower electronic states (194 atoms): 1,066 s on 32 vCPUs (Intel Xeon).", "RPBE single point on a slab in our DFT code, with a search for lower electronic states (194 atoms): 200 s on 32 vCPUs (AMD EPYC).", "rev-vdW-DF2 force constants of an adsorbate by finite differences in our DFT code, 10 runs (194 atoms): 1,531 to 4,244 s each on 16 vCPUs (AMD EPYC, Intel Xeon)."]}